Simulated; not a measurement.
{"formula": "Ca2AgHgF8", "space_group": "P-1", "property": "effective masses", "method": {"name": "r²SCAN without spin–orbit coupling or phonons, as the bare bands' conductivity masses, averaged over each edge's carriers at 300 K", "program": "The DFT code and BoltzTraP2 26.3.1"}, "notes": ["A carrier's mass is the harmonic mean over directions.", "The distance to the next band is the least at one k-point, among the states within 0.1 eV of the edge.", "Spin–orbit coupling on its heavy atoms can change the masses markedly.", "The moments are held in their order, which a real crystal may have lost at 300 K. Another order, even of nearly the same energy, can halve or double a heavy mass.", "Values are capped at 50 mₑ. A heavier mass is only rough, and the interpolation's noise can make it far too light.", "The remaining notes are on the crystal's structure and ground state.", "r²SCAN can choose the wrong magnetic order, or give one to a crystal that really has none."], "caution": "Some of these results are doubtful; see the notes after them.", "structure": {"cell": {"a": 3.905, "b": 5.478, "c": 7.811, "alpha": 85.84, "beta": 89.82, "gamma": 85.96}, "sites": [["Ag", "1a", 0, 0, 0], ["Ca", "2i", 0.5009, 0.4924, 0.7513], ["Hg", "1b", 0, 0, 0.5], ["F", "2i", 0.0235, 0.2854, 0.2692], ["F", "2i", 0.0375, 0.2256, 0.7697], ["F", "2i", 0.4406, 0.7472, 0.984], ["F", "2i", 0.4819, 0.7426, 0.4857]], "relaxed_in": "r²SCAN", "starting_structure": "a calculated one from the Alexandria database"}, "values": {"electron_mass_mₑ": "over 50", "electron_masses_by_direction_mₑ": {"at 11° from c": "over 50", "at 11° from a": "over 50", "normal to the ac plane": "over 50"}, "electron_density_of_states_mass_mₑ": 28, "effective_density_of_conduction_states_at_300_K_per_cm3": 3.7e+21, "distance_to_the_next_conduction_band_of_its_spin_eV": 1.86, "hole_mass_mₑ": 24, "hole_masses_by_direction_mₑ": {"at 14° from [10−1]": 12, "at 23° from [101]": 24, "normal to the ac plane": "over 50"}, "hole_density_of_states_mass_mₑ": 15, "effective_density_of_valence_states_at_300_K_per_cm3": 1.4e+21, "distance_to_the_next_valence_band_of_its_spin_eV": 0.04}, "ground_state": {"method": "r²SCAN", "program": "dft", "energy_above_hull_meV_per_atom": 23, "magnetic_order": "antiferromagnetic", "kind_of_order_is_decided_in_this_method": false}, "notes_on_the_results": {"notes": ["Electrons: 66 mₑ at 11° from c, 120 at 11° from a and 3000 normal to the ac plane, with a harmonic mean of 130. Their density-of-states mass, with all bands and valleys, is 28.0 mₑ. At the edge's own wavevector, the next band of its spin lies 3.61 eV higher. Among the states within 0.1 eV of the edge, that vertical distance falls to about 1.86 eV.", "Holes: 12.2 mₑ at 14° from [10−1], 24.5 at 23° from [101] and 220 normal to the ac plane, with a harmonic mean of 23.5. Their density-of-states mass, with all bands and valleys, is 14.6 mₑ. At the edge's own wavevector, the next band of its spin lies 0.32 eV lower. Among the states within 0.1 eV of the edge, that vertical distance falls to about 0.04 eV.", "The gap of these bands, 1.35 eV, is well under HSE06's, 3.07, so their edges may be other states than the real ones, or have other shapes.", "The magnetic cell is twice as large as the crystal's primitive cell. That folds the bands, so the next band can be the same one, brought from another wavevector.", "The remaining notes are on the crystal's structure and ground state.", "The magnetic order is undecided, since the lowest states are too close to rank with confidence.", "The gap depends on the order: in r²SCAN and on the same k-points, another state, with a net moment of 1.0 μB per formula unit, has a gap that is 0.10 eV narrower.", "Without a U, the gap in r²SCAN of a compound with moments on an open d shell can be several times too narrow."], "on_the_method": {"known_error": "We have no test on magnets or on bands as narrow as its electrons' and holes', whose masses depend strongly on the functional, and whose real carriers often hop as small polarons."}}, "run_times": {"this_property": ["r²SCAN single point with band energies, 5 runs (24 atoms, 120 k-points, spin-polarised): from 19 s (bands at 1 k-point) to 3.7 min (bands at 320 k-points) on 16 vCPUs (Intel Xeon), summing to 6.6 min.", "BoltzTraP2, band interpolation and Boltzmann transport (24 atoms, 12 bands, 218 irreducible k-points): 5 s on 4 vCPUs (Intel Xeon).", "Together these used 1.8 vCPU-hours."]}}